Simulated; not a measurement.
{"formula": "Ca2Au6Zn3", "space_group": "R-3c", "property": "Mössbauer parameters", "of": {"nucleus": "197Au"}, "method": {"name": "r²SCAN", "program": "dft", "known_error": "Those of linear gold(I) were 11 to 38% too small, and those of square-planar gold(III) up to 1.9 mm/s off, most of all where the measured one is near zero."}, "notes": ["Spin–orbit coupling is left out, which can move the gradients at and beside Au. In our tests it moved some heavy elements' by next to nothing, and Bi's in Bi₂Se₃ by over half.", "The line was fitted to shifts from −1.47 to +2.45 mm/s, so one outside that range may be further off."], "structure": {"cell": {"a": 8.263, "c": 21.841}, "sites": [["Ca", "12c", 0, 0, 0.0916], ["Au", "36f", 0.0118, 0.3671, 0.3505], ["Zn", "18e", 0.1926, 0, 0.25]], "relaxed_in": "r²SCAN", "starting_structure": "a guess, made by putting other elements into another crystal's structure, and relaxing or resizing it with learned potentials"}, "values": {"sites": {"Au": {"isomer_shift_mm_per_s": null, "quadrupole_splitting_mm_per_s": 1.91, "Vzz_1e21_V_per_m2": 16.7, "asymmetry": 0.69, "Vzz_axis": "at 87° to its shortest bond (to Zn)"}}}, "ground_state": {"method": "r²SCAN", "program": "dft", "energy_above_hull_meV_per_atom": 0, "magnetic_order": "none"}, "notes_on_the_results": {"notes": ["The parameters are for atoms at rest. Velocities are for the γ ray of 77.3 keV. The splitting has the sign of eQVzz, for the ground level's tabulated quadrupole moment Q of +547 mb (Stone, IAEA, INDC(NDS)-0833, 2021).", "At Au the isomer shift comes out as +3.36 mm/s.", "By Löwdin's projections in the DFT code, Au's d orbitals hold 9.76 electrons, and dxy + dx²−y² − (dxz + dyz)/2 − dz² is −0.01, with z along the axis of Vzz. These counts move charge from anions to cations, so they compare only between sites with like neighbours, and to about 0.03 electron. A positive imbalance makes Vzz more positive, but uneven p orbitals, which aren't counted, often outweigh it.", "The isomer shift is against a source in Pt, from the density at the nucleus by a straight line that is fitted to the measured shifts of 12 sites. It misses those by nearly a fifth of their range, so the shift isn't given as a value."]}, "run_times": {"this_property": ["r²SCAN single point with electric field gradients (22 atoms, 448 k-points): 5.4 min on 4 vCPUs (Intel Xeon).", "r²SCAN single point with electric field gradients on a coarser k-mesh as a check (22 atoms, 6×6×6 k-mesh): 1.9 min on 4 vCPUs (Intel Xeon).", "r²SCAN single point (22 atoms, 6×6×6 k-mesh): 28 s on 16 vCPUs (Intel Xeon).", "Together these used 37 vCPU-minutes."]}}